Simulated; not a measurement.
{"formula": "Ac2OsO6", "space_group": "P2_1/c", "property": "magnetic ground state among collinear orders", "method": {"name": "r²SCAN", "program": "dft", "known_error": "On insulators without a U in our tests, it told rightly whether a magnet has a net moment or is an antiferromagnet in 124 of 135, missed measured ordered moments by 0.4 μB on average, and gave an order to 9 of 22 that really have none."}, "notes": ["The moments are spins alone, and a site's is that within a sphere whose radius is about 0.4 of its atom's shortest bond. That holds only a third to three quarters of a 4d or 5d ion's spin.", "A label such as O1 counts that element's sites, in the structure's order.", "The values with spin–orbit coupling rest on a further run, with no atom moved and the spins started along c. All the others leave it out.", "The magnetic orders were compared without spin–orbit coupling, which is strong on Os, and can change which is lowest."], "caution": "Some of these results are doubtful; see the notes after them.", "structure": {"cell": {"a": 5.666, "b": 6.532, "c": 9.118, "beta": 122}, "sites": [["Ac", "4e", 0.2865, 0.0909, 0.7469], ["Os", "2a", 0, 0, 0], ["O", "4e", 0.1165, 0.0449, 0.234], ["O", "4e", 0.1886, 0.7416, 0.0603], ["O", "4e", 0.3385, 0.1452, 0.0457]], "relaxed_in": "r²SCAN", "starting_structure": "a calculated one from the Alexandria database"}, "values": {"magnetic_order": "antiferromagnetic", "kind_of_order_is_decided_in_this_method": true, "net_moment_μB_per_formula_unit": 0.0, "site_moments_μB": {"Os": [0.81, -0.81], "O1": [0.08, -0.08], "O2": [0.07, -0.07], "O3": [0.11, -0.11]}, "with_spin_orbit": {"sizes_of_spin_moments_μB": {"Os": 0.78}}, "without_it_on_the_same_k_points": {"sizes_of_spin_moments_μB": {"Os": 0.81}}, "list_of_orders": [{"order": "spins opposed in none of the Os–Os pairs at 5.61 Å, all at 5.66 Å and none at 6.53 Å", "energy_meV_per_magnetic_atom": -4.2}, {"order": "the ground state's order (spins opposed in all of the Os–Os pairs at 5.61 Å, none at 5.66 Å and none at 6.53 Å)", "energy_meV_per_magnetic_atom": -4.0}, {"order": "spins opposed in half of the Os–Os pairs at 5.61 Å, all at 5.66 Å and none at 6.53 Å", "energy_meV_per_magnetic_atom": -2.3}, {"order": "spins opposed in half of the Os–Os pairs at 5.61 Å, none at 5.66 Å and none at 6.53 Å", "energy_meV_per_magnetic_atom": -2.0}, {"order": "parallel spins", "energy_meV_per_magnetic_atom": 0}]}, "ground_state": {"method": "r²SCAN", "program": "dft", "energy_above_hull_meV_per_atom": 6}, "notes_on_the_results": {"notes": ["By their coarse meshes of k-points, the list's energies can be several meV off.", "Spins are opposed in all of the Os–Os pairs at 5.61 Å and in none at 5.67 Å. The spins form alternating (001) layers, 3.9 Å apart.", "This is the lowest state found from nine collinear starts. The list's distances and energies, per Os, are from rougher runs with fewer k-points, on the structure relaxed from parallel spins. With the two compared states relaxed and with the full k-points, this state lies 4.5 meV per Os below parallel spins. The order that is lowest in the list has no final run to set against this one, so the pattern of the opposed spins is in doubt. The list leaves out further states, from −1.1 up.", "Without a U, the gap in r²SCAN of a compound with moments on an open d shell can be several times too narrow."]}}